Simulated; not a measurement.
{"formula": "AsHSe2", "space_group": "P-1", "property": "spin–orbit splittings at the band edges", "method": {"name": "r²SCAN with spin–orbit coupling", "program": "dft", "known_error": "In our tests on 11 semiconductors with no atom heavier than tellurium, r²SCAN's split-off energies were typically 5% under the measured ones (in Carrier and Wei, arXiv:cond-mat/0403409), while its gaps are usually too narrow, and its spin splittings have had only one test against measurement (Sakano et al., arXiv:1205.3005)."}, "notes": ["The bands, and so the gap, were made self-consistent with spin–orbit coupling, with no atom moved.", "The crystal has an inversion, which with time reversal keeps every level twofold, so no band's spins are split.", "Coordinates of k are in the reciprocal axes of the conventional cell."], "caution": "The crystal's structure or ground state is in some doubt; see the notes after the results.", "values": {"r²SCAN_gap_without_the_coupling_eV": 0.26, "r²SCAN_gap_with_the_coupling_eV": 0.25, "valence_top_at": "near k = (0.02, 0.5, −0.44)", "conduction_bottom_at": "near k = (0, −0.45, 0.01)", "valence_spin_splitting_meV": 0, "valence_spin_splitting_coefficient_α_eV_Å": 0, "conduction_spin_splitting_meV": 0, "conduction_spin_splitting_coefficient_α_eV_Å": 0}, "structure": {"cell": {"a": 3.721, "b": 4.066, "c": 11.758, "alpha": 93.45, "beta": 93.8, "gamma": 90.35}, "sites": [["As", "2i", 0.2306, 0.3542, 0.3273], ["H", "2i", 0.0722, 0.8775, 0.8885], ["Se", "2i", 0.2291, 0.3618, 0.1237], ["Se", "2i", 0.2748, 0.2566, 0.6276]], "relaxed_in": "r²SCAN+rVV10", "starting_structure": "a calculated one from the Alexandria database"}, "ground_state": {"method": "r²SCAN+rVV10", "program": "dft", "energy_above_hull_meV_per_atom": 41, "magnetic_order": "none"}, "notes_on_the_results": {"notes": ["Without the coupling, neither edge is a threefold level that lies clear of the other bands, so no split-off energy is given.", "The remaining notes are on the crystal's structure and ground state.", "In r²SCAN+rVV10, a gap as narrow as this crystal's is often half the real one, or less."]}, "run_times": {"this_property": ["r²SCAN single point (8 atoms, 48 k-points): 9 s on 4 vCPUs (Intel Xeon).", "r²SCAN single point (8 atoms, 240 k-points): 10 s on 16 vCPUs (Intel Xeon).", "r²SCAN single point with band energies (8 atoms, 120 k-points, bands at 380 k-points): 19 s on 16 vCPUs (Intel Xeon).", "r²SCAN single point with band energies, 3 runs (8 atoms, 120 k-points, bands at 30 k-points): 18 to 19 s each on 4 vCPUs (Intel Xeon), summing to 56 s.", "r²SCAN+SOC single point with band energies (8 atoms, 100 k-points, with a search for the band edges over many further k-points): 26 s on 16 vCPUs (Intel Xeon).", "Together these used 19 vCPU-minutes."]}}